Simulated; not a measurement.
{"formula": "Ca2LaZn", "space_group": "I4/mmm", "property": "Bader charges", "method": {"name": "r²SCAN, with Bader's analysis of the density", "program": "our DFT code", "known_error": "In our tests on over 100 crystals, our DFT code's and VASP's mean charges of an element differed by 0.01 e in the median, and by about 0.3 e at most, in perchlorates, where our DFT code's match a calculation with all the electrons."}, "notes": ["A Bader charge is not an oxidation state: in a salt it's usually smaller, and in an alloy it also counts how the atoms share the space.", "Our own script averages the atoms' charges, and gives any maximum of the density on a bond between two like atoms of a non-metal or metalloid to those atoms.", "Electrons between the atoms, as in an electride, count as an atom's unless the density has a maximum there."], "caution": "Some of these results are doubtful; see the notes after them.", "structure": {"cell": {"a": 5.327, "c": 19.11}, "sites": [["Ca", "4c", 0, 0.5, 0], ["Ca", "4e", 0, 0, 0.1543], ["La", "4e", 0, 0, 0.3372], ["Zn", "4d", 0, 0.5, 0.25]], "relaxed_in": "r²SCAN", "starting_structure": "a calculated one from the Alexandria database"}, "values": {"mean_charges_e": {"Ca": null, "La": 0.61, "Zn": -2.26}, "mean_basin_volumes_Å3": {"Ca": 23.3, "La": 37.5, "Zn": 46.5}, "electrons_outside_the_atoms_per_formula_unit": null}, "ground_state": {"method": "r²SCAN", "program": "our DFT code", "energy_above_hull_meV_per_atom": 5, "magnetic_order": "none"}, "notes_on_the_results": {"notes": ["The density has maxima away from the nuclei, whose 0.28 electrons per formula unit belong to no atom.", "Some are so faint that a small change of the density could remove them. Ca has +0.96 e with them and about +0.82 without, so its charge is not settled.", "The basins leave out 4% of the cell, where the density is under 0.001 electrons per bohr³ or belongs to no atom."]}, "run_times": {"this_property": ["Our DFT code, r²SCAN single point with Bader charges (8 atoms, 392 k-points): 35 s on 4 vCPUs (AMD EPYC)."]}}